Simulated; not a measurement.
{"formula": "Li3Cu2F7", "space_group": "Cmc2_1", "property": "effective masses", "method": {"name": "r²SCAN without spin–orbit coupling or phonons, as the bare bands' conductivity masses, averaged over each edge's carriers at 300 K", "program": "The DFT code and BoltzTraP2 26.3.1"}, "notes": ["A carrier's mass is the harmonic mean over directions.", "The distance to the next band is the least at one k-point, among the states within 0.1 eV of the edge.", "The moments are held in their order, which a real crystal may have lost at 300 K. Another order, even of nearly the same energy, can halve or double a heavy mass.", "Values are capped at 50 mₑ. A heavier mass is only rough, and the interpolation's noise can make it far too light.", "Coordinates of k are in the reciprocal axes of the conventional cell.", "The remaining notes are on the crystal's structure and ground state.", "r²SCAN can choose the wrong magnetic order, or give one to a crystal that really has none."], "caution": "Some of these results are doubtful; see the notes after them.", "values": {"electron_mass_mₑ": 19, "electron_masses_by_direction_mₑ": {"along b": 13, "along c": 16, "along a": "over 50"}, "electron_density_of_states_mass_mₑ": 17, "effective_density_of_conduction_states_at_300_K_per_cm3": 1.7e+21, "conduction_bottom_at": "zone-boundary point k = (1, 0, 0)", "distance_to_the_next_conduction_band_of_its_spin_eV": 0.0, "hole_mass_mₑ": 24, "hole_masses_by_direction_mₑ": {"along c": 18, "along b": 20, "along a": "over 50"}, "hole_density_of_states_mass_mₑ": 23, "effective_density_of_valence_states_at_300_K_per_cm3": 2.7e+21, "valence_top_at": "near k = (1, 0.21, 0)", "distance_to_the_next_valence_band_of_its_spin_eV": 0.0}, "structure": {"cell": {"a": 17.685, "b": 5.322, "c": 5.171}, "sites": [["Li", "4a", 0, 0.2251, 0], ["Li", "8b", 0.2024, 0.2941, 0.0579], ["Cu", "8b", 0.1053, 0.2476, 0.5177], ["F", "4a", 0, 0.1273, 0.6155], ["F", "8b", 0.0755, 0.3867, 0.2007], ["F", "8b", 0.1386, 0.1068, 0.8277], ["F", "8b", 0.2083, 0.3674, 0.4325]], "relaxed_in": "r²SCAN", "starting_structure": "a calculated one from the Alexandria database"}, "ground_state": {"method": "r²SCAN", "program": "dft", "energy_above_hull_meV_per_atom": 32, "magnetic_order": "antiferromagnetic"}, "notes_on_the_results": {"notes": ["Electrons, whose edge lies at the zone-boundary point k = (1, 0, 0): 12.8 mₑ along b, 15.9 along c and 55 along a, with a harmonic mean of 18.8. Their density-of-states mass, with all bands and valleys, is 16.8 mₑ. At the edge's own wavevector, the next band of its spin lies 0.41 eV higher. Among the states within 0.1 eV of the edge, that vertical distance falls to zero.", "The valence band comes within 0.02 eV of its top at the zone-boundary point k = (1, 0, 0) too.", "Holes, whose edge lies at a point near k = (1, 0.21, 0): 17.6 mₑ along c, 20.2 along b and 59 along a, with a harmonic mean of 24.3. Their band comes within 0.02 eV of that edge at the zone-boundary point k = (1, 0, 0), where the gap counts as direct. Their density-of-states mass, with all bands and valleys, is 22.6 mₑ. At the edge's own wavevector, the next band of its spin lies 0.18 eV lower. Among the states within 0.1 eV of the edge, that vertical distance falls to zero.", "The gap of these bands, 1.35 eV, is well under HSE06's, 4.61, but HSE06 can overstate the gaps of such compounds, so either may be the nearer.", "The remaining notes are on the crystal's structure and ground state.", "Learned potentials relaxed some other structures of this formula and put them higher, and DFT didn't calculate them, so one may still be lower.", "Without a U, the gap in r²SCAN of a compound with moments on an open d shell can be several times too narrow."], "on_the_method": {"known_error": "We have no test on magnets or on bands as narrow as its electrons' and holes', whose masses depend strongly on the functional, and whose real carriers often hop as small polarons."}}, "run_times": {"this_property": ["r²SCAN single point with band energies, 6 runs (24 atoms, 200 k-points, spin-polarised): from 55 s (bands at 1 k-point) to 2.5 min (bands at 320 k-points) on 16 vCPUs (Intel Xeon), summing to 10 min.", "BoltzTraP2, band interpolation and Boltzmann transport (24 atoms, 10 bands, 417 irreducible k-points): 9 s on 4 vCPUs (AMD EPYC).", "Together these used 2.8 vCPU-hours."]}}